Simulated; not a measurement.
{"formula": "Co3OF5", "space_group": "Cm", "property": "electric field gradients and quadrupole couplings", "method": {"name": "r²SCAN+U (U = 2.3 eV on Co)", "program": "dft", "known_error": "In our tests on 74 crystals, none a known magnet or with a U, 83 quadrupole couplings lay typically 10% from the measured ones, but small ones can be far off, and in four salts with nearly degenerate d orbitals Fe's Mössbauer splittings were mostly 1.6 to 3 times too large."}, "notes": ["The gradients are for atoms at rest. Vzz is the tensor's principal value of largest size. A coupling is the size of eQVzz/h, for the isotope's tabulated quadrupole moment Q (Stone, IAEA, INDC(NDS)-0833, 2021). A site's number counts its element's sites in the structure's order.", "The gradients are those of the magnetic state, whose order, uneven filling of the orbitals or slight distortion can give a site a gradient or an asymmetry that the structure's symmetry forbids. Where it makes a site's atoms differ, the largest is given. An NQR line leaves out the hyperfine field of that order, which would split it.", "The remaining notes are on the crystal's structure and ground state.", "In our tests on five chlorides and bromides, the gap in r²SCAN with a U was up to 1.5 eV too narrow. We have tested no fluoride, whose gap may be several eV too narrow.", "r²SCAN+U can choose the wrong magnetic order, or give one to a crystal that really has none."], "caution": "Some of these results are doubtful; see the notes after them.", "values": {"sites": {"Co1": {"Vzz_1e21_V_per_m2": 6.7, "asymmetry": 0.14, "Vzz_axis": "towards a neighbouring O", "isotope": "59Co", "quadrupole_coupling_size_MHz": 68.0, "highest_NQR_line_MHz": 14.5}, "Co2": {"Vzz_1e21_V_per_m2": -10.2, "asymmetry": 0.27, "Vzz_axis": "at 45° to its shortest bond (to O)", "isotope": "59Co", "quadrupole_coupling_size_MHz": 103, "highest_NQR_line_MHz": 22.0}, "Co3": {"Vzz_1e21_V_per_m2": -10.3, "asymmetry": 0.45, "Vzz_axis": "at 38° to its shortest bond (to O)", "isotope": "59Co", "quadrupole_coupling_size_MHz": 104, "highest_NQR_line_MHz": 21.9}, "Co4": {"Vzz_1e21_V_per_m2": 5.23, "asymmetry": 0.21, "Vzz_axis": "towards a neighbouring O", "isotope": "59Co", "quadrupole_coupling_size_MHz": 53.1, "highest_NQR_line_MHz": 11.3}, "Co5": {"Vzz_1e21_V_per_m2": -10.3, "asymmetry": 0.39, "Vzz_axis": "at 43° to its shortest bond (to O)", "isotope": "59Co", "quadrupole_coupling_size_MHz": 105, "highest_NQR_line_MHz": 22.1}, "Co6": {"Vzz_1e21_V_per_m2": -9.85, "asymmetry": 0.16, "Vzz_axis": "at 89° to its shortest bond (to F)", "isotope": "59Co", "quadrupole_coupling_size_MHz": 100, "highest_NQR_line_MHz": 21.4}, "O1": {"Vzz_1e21_V_per_m2": -3.98, "asymmetry": 0.46, "isotope": "17O", "quadrupole_coupling_size_MHz": 2.47, "highest_NQR_line_MHz": 0.713}, "O2": {"Vzz_1e21_V_per_m2": -3.64, "asymmetry": 0.72, "isotope": "17O", "quadrupole_coupling_size_MHz": 2.25, "highest_NQR_line_MHz": 0.624}, "F1": {"Vzz_1e21_V_per_m2": -7.49, "asymmetry": 0.81}, "F2": {"Vzz_1e21_V_per_m2": -6.85, "asymmetry": 0.53}, "F3": {"Vzz_1e21_V_per_m2": -7.32, "asymmetry": 0.38}, "F4": {"Vzz_1e21_V_per_m2": -7.75, "asymmetry": 0.59}, "F5": {"Vzz_1e21_V_per_m2": -7.79, "asymmetry": 0.32}, "F6": {"Vzz_1e21_V_per_m2": -7.75, "asymmetry": 0.49}, "F7": {"Vzz_1e21_V_per_m2": -7.81, "asymmetry": 0.55}}}, "structure": {"cell": {"a": 8.991, "b": 6.696, "c": 7.156, "beta": 109.6}, "sites": [["Co", "2a", 0, 0, 0], ["Co", "2a", -0.0019, 0, 0.5224], ["Co", "2a", 0.3186, 0, 0.8639], ["Co", "2a", 0.3342, 0, 0.3361], ["Co", "2a", 0.6522, 0, 0.1862], ["Co", "2a", 0.6578, 0, 0.6863], ["O", "2a", 0.0906, 0, 0.8197], ["O", "2a", 0.4229, 0, 0.1558], ["F", "2a", 0.2349, 0, 0.5479], ["F", "2a", 0.5523, 0, 0.8867], ["F", "2a", 0.763, 0, 0.4827], ["F", "2a", 0.8935, 0, 0.2106], ["F", "4b", 0.1556, 0.1932, 0.1909], ["F", "4b", 0.3265, 0.3059, 0.8561], ["F", "4b", 0.4907, 0.1965, 0.516]], "relaxed_in": "r²SCAN+U (U = 2.3 eV on Co)", "starting_structure": "a calculated one from the Materials Project"}, "ground_state": {"method": "r²SCAN+U", "program": "dft", "energy_above_hull_meV_per_atom": 46, "magnetic_order": "ferrimagnetic", "kind_of_order_is_decided_in_this_method": false}, "notes_on_the_results": {"notes": ["By Löwdin's projections, Co2's d orbitals hold 7.18 electrons, and dxy + dx²−y² − (dxz + dyz)/2 − dz² is −0.33, with z along the axis of Vzz; Co3's d orbitals hold 7.17 electrons, and dxy + dx²−y² − (dxz + dyz)/2 − dz² is −0.28, with z along the axis of Vzz; Co5's d orbitals hold 7.18 electrons, and dxy + dx²−y² − (dxz + dyz)/2 − dz² is −0.29, with z along the axis of Vzz. These counts move charge from anions to cations, so they compare only between sites with like neighbours, and to about 0.03 electron. A positive imbalance makes Vzz more positive, but uneven p orbitals, which aren't counted, often outweigh it.", "Where the asymmetry is near 1, Vzz's sign and axis say little.", "The remaining notes are on the crystal's structure and ground state.", "The electrons with a U may settle in several states, and this is the lowest that a search found in this cell."]}, "run_times": {"this_property": ["r²SCAN+U single point with electric field gradients (18 atoms, 192 k-points, spin-polarised): 1.9 min on 16 vCPUs (Intel Xeon).", "r²SCAN+U single point (18 atoms, 192 k-points, spin-polarised): 2.0 min on 16 vCPUs (Intel Xeon).", "Together these used 63 vCPU-minutes."]}}